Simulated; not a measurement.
{"formula": "Ca3Ga3TaSi2O14", "space_group": "P321", "property": "the elastic constants, and the bulk, shear and Young's moduli", "method": {"name": "small strains, starting from the crystal as relaxed in revPBE", "program": "our DFT code", "run_in": "revPBE", "as_run": ["Our DFT code strained the relaxed crystal, in revPBE."], "in_general": "The cell is strained slightly along each independent direction, its atoms are relaxed, and the elastic constants are read from the stresses, in the ground state's own method and magnetic order. The moduli are Hill's means for a dense polycrystal at 0 K. They say how a perfect crystal gives at first, and nothing of when it yields or breaks. Our DFT code, VASP or ABINIT gives the forces and stresses, and our own scripts fit the constants to them. Outside our DFT code they also relax the atoms, and they correct VASP's stress for its cutoff."}, "notes": ["Our DFT code strained the relaxed crystal, in revPBE."], "caution": "Some of these results are doubtful; see the notes after them.", "structure": {"cell": {"a": 8.291, "c": 5.058}, "sites": [["Ca", "3e", 0.4203, 0, 0], ["Ga", "3f", 0.7415, 0, 0.5], ["Ta", "1a", 0, 0, 0], ["Si", "2d", "1/3", "2/3", 0.5497], ["O", "2d", "1/3", "2/3", 0.2311], ["O", "6g", 0.0887, 0.2246, 0.233], ["O", "6g", 0.1547, 0.6748, 0.6891]], "relaxed_in": "revPBE", "starting_structure": "a measured one from the Crystallography Open Database"}, "values": {"bulk_modulus_in_GPa": null, "shear_modulus_in_GPa": null, "Young's_modulus_in_GPa": null}, "notes_on_the_results": {"notes": ["Stiffness: a strain of about 1% moves atoms by up to 0.15 Å, too far for the stresses to be taken as linear in it, so there are no reliable elastic constants. The crystal is very soft along that motion, or unstable. Atoms of the site Ca move furthest, one of them roughly along [120], under the strain ε₃ = −1%, ε₄ = −0.8%, ε₅ = +1.3% (x along a and y in the plane of a and b).", "A linear fit to the stresses all the same gives, in GPa, C₁₁ = 126, C₁₂ = 61.7, C₁₃ = 63.2, C₃₃ = 193, C₄₄ = 8.3, C₁₄ = 3.1 (atoms relaxed under strains of about 1%, x along a and y in the plane of a and b). Hill's mean of those gives a bulk modulus of 89.6 GPa and a shear modulus of 20.9 GPa. These numbers may be far off, and don't count as results."]}, "run_times": {"this_calculation": ["Our DFT code, revPBE relaxation in a fixed cell for the elastic constants, 4 runs (23 atoms, 72 k-points): from 42 s (8 steps) to 2.4 min (10 steps) on 16 vCPUs, summing to 5.3 min."]}}